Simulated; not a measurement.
{"step": "SiH2OCH(CH3)2* → CH3CH(CH3)O* + SiH2*", "face": "C49-TiSi₂(021)", "about": "Part of a network of reactions for the thermal atomic layer deposition of TiSi2 on itself. The slab was cut from the crystal at rev-vdW-DF2's lattice (a = 3.537, b = 13.585, c = 3.572 Å), and is 8.6 Å thick, with its lowest 56% of atoms held and Si outermost. In rev-vdW-DF2 it had the lowest surface energy, by only 0.1%, of 34 endings of 9 low-index faces that aren't polar, each in its smallest cell, at chemical potentials midway between those of the film's equilibria with its two neighbouring solids. In rev-vdW-DF2's tests of this slab with Cl, CO and an adatom, a finer k-mesh than the energies' moved an energy of adsorption by up to 0.010 eV (0.7%), a wider cell (where the site was the same) by 0.01 eV (0.8%), and more held layers by 0.04 eV (3.3%), where the percentages are of those energies' mean size. By rev-vdW-DF2's static energies this ending would take up more Si even at the film's Si-poor limit, so a lone fragment here binds to a face that would probably be partly covered. The solid TiSi2 of a cycle's reactions is the usual form, against which this one's static energy is -0.015 eV an atom in rev-vdW-DF2. The film is taken to be this form of the crystal, though it may grow in another, or be amorphous.", "method": "Plane-wave PAW DFT in our DFT code. rev-vdW-DF2 made the structures and vibrations, from starts that learned potentials proposed, and r²SCAN+rVV10, optB88-vdW and RPBE are single points on those structures. optB88-vdW is close kin to rev-vdW-DF2, so their agreement shows little, and RPBE has no dispersion, so it binds large fragments too weakly. A star marks what is adsorbed. Each fragment is alone in its cell on a clean face, where a film that grows is crowded and rough. Energies are electronic, with no zero-point energy unless they say so. The slab is Ti30Si60, with its lowest 50 atoms held, in a cell of 1.36 nm² by 25 Å, with a dipole correction. Its k-mesh is 2×2 shifted for structures and 3×3 for energies, which are extrapolated from a Gaussian smearing of 0.2 eV. Each energy had a search for lower electronic states. rev-vdW-DF2's also tested for a magnet, and the other methods have spin only where it found one. Wavenumbers are with the slab held still, so by the reduced mass the stretch of a bond to one of its atoms is too low, by up to about half where that atom is much the lighter. Reactants and products are each at their lowest found, and apart, from runs that aren't among those timed here. Atoms count as bonded within 1.22 times the sum of their covalent radii plus 0.1 Å, and hollows of different stacking aren't told apart.", "search": "The learned potential PET-MAD began 18 scans and 40 guesses with the bonds half made, and refined the lowest, which it also tried at 24 other places. Another learned potential climbed from 32 copies of the lowest tops. DFT tried 3 of the lowest paths, and a lower one may exist. Moves between sites and conformers are taken to be faster than the step. One calculator jumped between all these structures, which is the likely cause of any warning on its trajectory's energy.", "known_errors": ["Against 15 barriers of small molecules on Ru, Rh, Ir and NiAl, derived from measurements (three are those of functionals that match molecular beams, one of them RPBE), the mean absolute error was 0.41 eV (46% of the mean size) in rev-vdW-DF2, 0.50 (55%) in r²SCAN+rVV10, 0.35 (39%) in optB88-vdW and 0.16 (18%) in RPBE. On average rev-vdW-DF2 put the 7 from the gas 0.56 eV (77%) too low, the 5 splittings on the surface 0.29 eV (31%) too low and the 3 recombinations 0.28 eV (22%) too high. In rev-vdW-DF2, 29 differences between them of over 0.2 eV (0.87 on average) were 58% off, and 86% had the right sign. So rev-vdW-DF2 missed our pass mark (0.2 eV and 25%, with differences under 50% off and 85% right in sign). RPBE met it. Trends between faces are barely tested. No measured case had a halogen, a precursor or a large ligand, or was on Mo or a silicide.", "A random 162 steps were searched again on PET-MAD alone, about three times as hard and from another seed. In rev-vdW-DF2 its top was over 0.1 eV lower (about 14% of a typical barrier) in 24, and that much higher in 11. Only 10 of the lower ones were converged saddles that lead to the products, and those were at most 0.5 eV lower.", "As a test of the program alone, VASP made r²SCAN+rVV10 single points on the same structures for 1099 steps of smaller fragments without spin. Its barriers differed from our DFT code's by a mean 0.004 eV (0.6% of their mean size), and by at most 0.03."], "outcome": "The top is a saddle that was converged on DFT's forces, with a negative curvature along its mode. DFT relaxations from its two sides gave the structures before and after it. Those could stop at 0.05 eV/Å, so either may be a shelf and no true minimum.", "top_above_the_reactants_eV": {"rev-vdW-DF2": 0.24, "r²SCAN+rVV10": 0.3, "optB88-vdW": 0.35, "RPBE": 0.49, "range": "0.25 eV, 72% of their mean size (0.11 eV without RPBE)"}, "reaction_energy_eV": {"rev-vdW-DF2": -0.42, "r²SCAN+rVV10": -0.57, "optB88-vdW": -0.35, "RPBE": -0.12, "range": "0.45 eV, 123% of their mean size (0.22 eV without RPBE)", "signs": "agree"}, "rates": {"about": "By transition-state theory, at kT/h over the highest in free energy of the top and the two sides, with no tunnelling, diffusion or count of equivalent paths. Where two fragments meet, a constant is per site, and is to be multiplied by both coverages. The adsorbate's atoms vibrate harmonically on a rigid slab, with imaginary modes and those under 50 cm⁻¹ raised to that, which understates the entropy of what is loosely bound.", "°C": [200, 300, 400], "forward": {"rev-vdW-DF2_zero_point_change_to_the_top_eV": -0.03, "rev-vdW-DF2_prefactor_over_the_top_at_300_°C_per_s": "1.8e+12", "log10_rate_constant_per_s": {"rev-vdW-DF2": [9.9, 10.4, 10.7], "r²SCAN+rVV10": [9.3, 9.8, 10.2], "optB88-vdW": [8.8, 9.5, 9.9], "RPBE": [7.4, 8.2, 8.9], "range": [2.5, 2.2, 1.8], "range_without_RPBE": [1.1, 0.9, 0.8]}}, "backward": {"rev-vdW-DF2_zero_point_change_to_the_top_eV": 0.01, "rev-vdW-DF2_prefactor_over_the_top_at_300_°C_per_s": "6.7e+12", "log10_rate_constant_per_s": {"rev-vdW-DF2": [5.6, 6.9, 7.8], "r²SCAN+rVV10": [3.4, 5.1, 6.2], "optB88-vdW": [5.3, 6.6, 7.5], "RPBE": [6.2, 7.4, 8.2], "range": [2.8, 2.3, 2.0], "range_without_RPBE": [2.2, 1.8, 1.6]}}}, "in_rev-vdW-DF2": {"apart": {"SiH2OCH(CH3)2*": "Si to 1 Si and 1 Ti; H to 1 Ti", "CH3CH(CH3)O*": "O to 1 Si and 1 Ti", "SiH2*": "Si to 2 Si and 2 Ti; H to 1 Ti"}, "along_the_path": {"before": {"eV_against_the_top_on_the_structures_mesh": -0.03, "parting_O11–Si12_Å": 1.92, "bonded": "O to 1 Si; Si to 2 Si and 2 Ti; H to 1 Ti"}, "top": {"eV_against_the_top_on_the_structures_mesh": 0.0, "parting_O11–Si12_Å": 2.25, "bonded": "O to 1 Si; Si to 1 Si and 2 Ti; H to 1 Ti"}, "after": {"eV_against_the_top_on_the_structures_mesh": -0.1, "parting_O11–Si12_Å": 3.07, "bonded": "O to 1 Si; Si to 1 Si and 2 Ti; H to 1 Ti"}}, "at_the_top": {"bonds_to_the_slab_Å": {"O11–Si(s)": [1.73], "Si12–Si(s)": [2.53], "Si12–Ti(s)": [2.62, 2.66], "H14–Ti(s)": [1.86]}, "own_bonds_Å": {"C1–C5": 1.52, "C5–C7": 1.52, "C5–O11": 1.47, "O11–Si12": 2.25, "Si12–H13": 1.5, "Si12–H14": 1.61}, "bader_charge_e": -0.89, "bader_charges_e": {"C1": 0.03, "C5": 0.44, "C7": 0.03, "O11": -1.35, "Si12": 1.17}, "work_function_eV": {"clean": 4.95, "with_it": 4.36}, "d_band_centre_of_the_bonded_atoms_when_clean_eV": 1.01, "largest_move_of_a_slab_atom_Å": 0.27, "wavenumbers_cm-1": "89i 43 56 93 108 180 192 222 229 264 305 399 406 545 562 680 706 821 897 904 917 1079 1127 1157 1309 1313 1338 1352 1368 1426 1430 1440 1451 1497 2124 2879 2942 2947 3014 3016 3017 3021", "structure_Å": "C1 0.00 0.00 3.29; H2 -0.20 -0.62 4.18; H3 0.85 -0.44 2.75; H4 0.29 1.01 3.63; C5 -1.23 0.06 2.41; H6 -1.49 -0.96 2.06; C7 -2.45 0.68 3.07; H8 -2.24 1.71 3.39; H9 -3.31 0.69 2.39; H10 -2.72 0.10 3.96; O11 -0.90 0.83 1.21; Si12 -0.53 3.02 0.87; H13 -0.53 3.23 2.35; H14 0.89 2.27 0.76; Si(s) -0.75 0.22 -0.40; Ti(s) -1.58 4.56 -1.03; Ti(s) 1.08 2.35 -1.09; Si(s) 0.92 4.94 0.08"}}, "run_times": ["a search for a fragment's poses with the learned potential PET-MAD (104 atoms): 952 s on 16 vCPUs (AMD EPYC).", "a search for a step's saddles with the learned potential PET-MAD (104 atoms): 2,012 s on 16 vCPUs (Intel Xeon).", "rev-vdW-DF2 search for a saddle and its ends in our DFT code, with the learned potential PET-MAD choosing the steps (104 atoms): 788 s on 16 vCPUs (AMD EPYC).", "rev-vdW-DF2 relaxation of a slab in our DFT code (90 atoms): 52 s on 16 vCPUs (Intel Xeon).", "rev-vdW-DF2 single point on a slab in our DFT code, with a search for lower electronic states, 3 runs (90 to 104 atoms): 31 to 499 s each on 16 vCPUs (AMD EPYC, Intel Xeon).", "r²SCAN+rVV10 single point on a slab in our DFT code, with a search for lower electronic states, 2 runs (90 to 104 atoms): 119 to 155 s each on 16 vCPUs (AMD EPYC).", "optB88-vdW single point on a slab in our DFT code, with a search for lower electronic states, 2 runs (90 to 104 atoms): 33 to 67 s each on 16 vCPUs (AMD EPYC).", "RPBE single point on a slab in our DFT code, with a search for lower electronic states, 2 runs (90 to 104 atoms): 44 to 53 s each on 16 vCPUs (AMD EPYC).", "searches for saddles and their ends with a learned potential, and not DFT (104 atoms): 23 s on one shared H100.", "rev-vdW-DF2 force constants of an adsorbate by finite differences in our DFT code, 3 runs (104 atoms): 507 to 1,527 s each on 16 vCPUs (AMD EPYC, Intel Xeon)."]}